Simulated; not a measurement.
{"property": "XPS core-level shifts at a defect", "host": "wurtzite GaN", "formula": "GaN", "space_group": "P6_3mc", "defect": "B on a site of Ga next to a vacancy of N", "symbol": "B_Ga–v_N(+3)", "charge": 3, "series": ["Core-level shifts of B in wurtzite GaN", "Core-level shifts of the host's atoms around a guest on a site of Ga next to a vacancy of N in wurtzite GaN"], "method": "Every value is calculated by DFT, and not measured, in the plane-wave PAW program VASP 6.6.1. The cell has 156 sites, on a lattice from r²SCAN in our DFT code, with one mean-value k-point, a cutoff of 410 eV, a finer grid for the density than usual and the PAW files B_GW, Ga_d_GW and N. The start is the lowest state of this charge in an earlier search of many sites, shapes and spins, in r²SCAN and HSE06. Its relaxation is in the meta-GGA r²SCAN, as a closed shell. That state's bonds, charges and core levels are used to choose at most three atoms, within 5.5 Å of the defect. On that structure, r²SCAN, the screened hybrid HSE06 and the GGA PBEsol give each one's binding energy as the difference of two total energies (ΔSCF), without and with a whole core hole. Its electron leaves the cell, the valence electrons relax, and the atoms and the other core electrons are held. The hole has no spin, and there is no spin–orbit coupling. Such an energy holds a constant of the PAW file, so only its shift is given, from a reference in the same supercell. Our own code aligns each cell with the perfect one by its far atoms' core levels, and takes out the potential of a charged defect's images, as Kumagai and Oba's point charges (Phys. Rev. B 89, 195205) in the crystal's calculated static permittivity. Bader charges are from critic2, with the smooth valence density summed in the whole density's basins, so they can differ from all-electron ones. The warm-ups start from neutral atoms' density, which in a charged cell draws a harmless warning from VASP's mixer (BRMIX).", "definitions": "A positive shift is to a higher binding energy. It's that between two peaks of one sample, with one Fermi level, in the limit of few defects. A defect that moves the Fermi level also moves all the peaks together, which isn't counted. A charged defect's own potential is counted, with no screening by free carriers or by a nearby defect of the other sign. The initial-state part is from the Kohn–Sham core level in the ground state, and the screening part is the rest, which is negative where the electrons screen the hole better than at the reference. The final state is the one that an SCF with a closed shell reached, and there are no satellites, widths or intensities. Few atoms lie beside a dilute defect, so a shift doesn't show that its peak could be seen. A small v is a vacancy.", "lab_check": "This method missed its lab check, whose mark was a mean miss of 25%. On 36 shifts of a host's atom with one or two known bonds changed, r²SCAN's mean miss was 0.63 eV, or 56% of the measured shifts' mean size (59% in HSE06 and 52% in PBEsol). Of the 34 that were measured at 0.3 eV or more, it gave 33 the right sign and 1 almost no shift, but it gave the smaller shift of Si–H in silicon the wrong sign. All are lines of O, C, Si, Ge or As, so no metal's line was checked, and none was measured at a lone defect in a bulk crystal. They are of the same bond at a surface, at an interface or in a film, where its strain, screening and charge differ. Our shift was too large in 13 of the 14 where our defect was charged (mostly O–H), and too small in 15 of the 22 where it was neutral. On 6 shifts between two forms of a guest, mostly in heavily doped or implanted samples, r²SCAN's mean miss was 2.55 eV (89%), with every sign right. Most of that miss is from two shifts in SiO₂ between forms of opposite charge, which it made about 2.5 times too large.", "known_error": "In our tests in r²SCAN, a cell about twice as large moved 35 shifts at 16 charged defects by a mean 0.02 eV (1.5% of their mean size) and at most 0.08, and 12 shifts at 6 neutral ones by a mean 0.04 eV (6%) and at most 0.15, at a deep defect in silicon. A cutoff of 600 eV with harder PAW files for the light elements moved 20 shifts by a mean 0.01 eV (0.7%). Like atoms' core levels in the perfect cells differ by up to 0.04 eV, and mostly by under 0.01, so a shift of under 0.1 eV means little. Searching 61 defects again, with three times the random moves, found a lower state at 7 of their 183 stable charges (4%).", "notes": ["In our test on one pair of gas molecules, the frozen core of this PAW file for B made the B 1s shift 7% larger than all-electron ΔSCF's in PySCF."], "lines": [{"line": "B 1s", "atom": "B1", "which": "the defect's own B", "neighbours_in_r²SCAN": "3 N at 1.52 to 1.53 Å", "Bader_charge_in_r²SCAN_e": 2.18, "against": "the line of B_Ga(0) in the same crystal", "shift_eV": {"r²SCAN": 0.92, "HSE06": 1.01, "PBEsol": 0.83}, "agreement_between_methods": "The three methods agree on the sign. They span 0.18 eV, or 20% of their mean size.", "parts_in_r²SCAN_eV": {"initial_state": 0.88, "screening": 0.04}, "alignment_and_images_included_in_r²SCAN_eV": 0.92, "reference_sites_in_r²SCAN": [{"neighbours": "4 N at 1.66 to 1.68 Å", "Bader_charge_e": 2.17}]}, {"line": "N 1s", "atom": "N2", "which": "the N whose bonds the defect changes most, or one of several such, which is on or near a site of its own, 1.5 Å from the nearest part of the defect", "neighbours_in_r²SCAN": "1 B at 1.52 Å and 3 Ga at 2.03 to 2.06 Å", "Bader_charge_in_r²SCAN_e": -1.82, "against": "the line of N in the perfect crystal", "shift_eV": {"r²SCAN": 1.57, "HSE06": 1.6, "PBEsol": 1.51}, "agreement_between_methods": "The three methods agree on the sign. They span 0.09 eV, or 6% of their mean size.", "parts_in_r²SCAN_eV": {"initial_state": 1.53, "screening": 0.04}, "alignment_and_images_included_in_r²SCAN_eV": 0.85, "reference_sites_in_r²SCAN": [{"neighbours": "4 Ga at 1.95 Å", "Bader_charge_e": -1.61}]}, {"line": "Ga 2p", "atom": "Ga6", "which": "the Ga whose bonds the defect changes most, or one of several such, which is on or near a site of its own, 2.3 Å from the nearest part of the defect", "neighbours_in_r²SCAN": "3 N at 1.86 to 1.87 Å", "Bader_charge_in_r²SCAN_e": 1.5, "against": "the line of Ga in the perfect crystal", "shift_eV": {"r²SCAN": 1.91, "HSE06": 2.02, "PBEsol": 1.85}, "agreement_between_methods": "The three methods agree on the sign. They span 0.17 eV, or 9% of their mean size.", "parts_in_r²SCAN_eV": {"initial_state": 2.02, "screening": -0.11}, "alignment_and_images_included_in_r²SCAN_eV": 0.82, "reference_sites_in_r²SCAN": [{"neighbours": "4 N at 1.95 Å", "Bader_charge_e": 1.61}]}], "structure_in_r²SCAN": {"shape": "One B lies 0.53 Å from a 4-fold site of Ga, with 3 N at 1.52 to 1.53 Å. A 4-fold site of N is empty, 2.48 Å from the B.", "largest_force_eV_per_Å": 0.02, "triplet_above_the_closed_shell_at_this_structure_and_k_point_eV": 1.95, "nearest_and_most_shifted_atoms": {"columns": "atom, x, y and z (Å from the defect's middle), Bader charge (e), and initial-state shift (eV; B 1s, Ga 2p and N 1s) from its own site in the perfect crystal, or for one of the defect's own atoms from its reference", "rows": ["B1 1.013 0.584 0.407 +2.18 +0.88", "N2 0.635 1.886 -0.280 -1.82 +1.53", "N3 1.951 -0.394 -0.281 -1.82 +1.53", "N4 0.663 0.384 1.882 -1.82 +1.52", "Ga5 -2.928 0.511 0.345 +1.50 +2.01", "Ga6 -1.019 -2.804 0.345 +1.50 +2.02", "Ga7 -1.029 -0.595 -2.832 +1.52 +1.90", "Ga8 3.780 0.380 0.256 +1.61 +1.06", "Ga9 2.212 3.093 0.253 +1.61 +1.06", "Ga10 2.192 -0.572 2.793 +1.62 +1.01", "Ga11 0.600 2.188 2.797 +1.62 +1.00", "Ga12 -0.954 -0.551 2.711 +1.64 +1.43", "Ga13 -0.960 3.016 0.275 +1.63 +1.17", "Ga14 2.130 -2.345 0.268 +1.63 +1.17", "Ga15 0.597 2.122 -2.297 +1.63 +1.12", "Ga16 2.138 -0.545 -2.300 +1.63 +1.11", "N17 -1.005 -2.422 2.180 -1.58 +1.42"]}, "references": {"B_Ga(0)": "One B lies on a 4-fold site of Ga, with 4 N at 1.66 to 1.68 Å."}, "primitive_cell_Å": ["3.1839 0.0000 0.0000", "-1.5920 2.7574 0.0000", "0.0000 0.0000 5.1846"], "supercell_matrix": [[3, -1, 1], [-2, -3, 2], [1, -2, -2]], "nearest_image_Å": 12.6}, "run_times": ["r²SCAN relaxation in VASP, with core levels and a triplet's single point, 2 runs (155 to 156 atoms): 773 to 2,445 s each on 16 vCPUs (AMD EPYC).", "r²SCAN relaxation of the perfect cell in VASP, with core levels (156 atoms): 701 s on 16 vCPUs (AMD EPYC).", "r²SCAN single point in VASP, and its Bader charges in critic2, 3 runs (155 to 156 atoms): 518 to 689 s each on 16 vCPUs (AMD EPYC).", "r²SCAN single points without a core hole and with each, in VASP, from a semilocal warm-up, 4 runs (155 to 156 atoms): 958 to 1,328 s each on 16 vCPUs (AMD EPYC).", "HSE06 single point without a core hole, in VASP, from a semilocal warm-up, 3 runs (155 to 156 atoms): 2,028 to 3,015 s each on 16 vCPUs (AMD EPYC).", "HSE06 single point with a core hole, in VASP, from a semilocal warm-up, 6 runs (155 to 156 atoms): 1,786 to 2,748 s each on 16 vCPUs (AMD EPYC, Intel Xeon).", "PBEsol single points without a core hole and with each, in VASP, from a semilocal warm-up, 4 runs (155 to 156 atoms): 486 to 1,609 s each on 16 vCPUs (AMD EPYC).", "PBEsol single point without a core hole, in VASP, from a semilocal warm-up (156 atoms): 181 s on 16 vCPUs (Intel Xeon)."]}